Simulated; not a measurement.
{"material": "amorphous SiO₂/largely crystalline HfO₂ with an oxide layer of 50% Gd and 50% Zr", "family": "dipole layers between amorphous silica and largely crystalline hafnia", "design": {"dopant": "Gd", "codopant": "Zr", "share": 50}, "added_cations_1e14_per_cm2": {"Gd": 3.63, "Zr": 3.63}, "method": "Learned potentials made this structure. NEP89 quenched the two films, and PET-MAD relaxed them, and then, with every mass set to 25 u, melted the middle of the stack at 5000 K, held it at 3200 K for 4.5 ps, cooled it to 1400 K in 9 ps and then to 100 K, and relaxed it. r²SCAN in VASP at 420 eV (PAW, Γ point, dipole correction) then relaxed it for up to 12 steps, towards 0.12 eV/Å. Atoms tagged 0 stayed where the potentials put them, and those tagged 2 moved as one body. A threshold shift is the vacuum step of a blank, which is the same stack with a layer of HfO₂, less this stack's. The learned potential is poor for open 4f shells, so it melted Y in place of Gd, and only the DFT relaxation tells the two apart. There Gd is trivalent, with its 4f electrons held in the core, so their levels are left out of the gap. Our DFT code has no PAW file of Eu, Gd or Yb with 4f in the core, so VASP calculated these cells. The undoped ones are our DFT code's.", "check_against_measurements": "This method missed its check: for six elements, differences between mean shifts were 0.32 V off, where 0.25 was allowed and predicting no change gives 0.44. That supports a large change's direction, and not its size. The other quantities are unchecked. Measured with Gd alone, in other stacks: about −0.35 V from a cap of unknown dose, though +0.11 V without the gate's silicon overlayer (Caraveo-Frescas et al., Applied Physics Letters, 2012). No measured shift was compared for Zr.", "limits": "There is no silicon channel, gate metal or fixed charge, and the layer was put at the interface by hand. The potentials have no explicit long-range electrostatics. PET-MAD's energies favour large dipoles more than r²SCAN's do, so it probably exaggerates differences between layers. The slab's free faces can set its gap. The melt's height is fixed by an assumed volume for each oxide, which the added thickness mostly repeats.", "note": "This is one small glass. Its step scatters from glass to glass by 0.6 to 1.2 V, depending on the layer, so only the mean of many is a prediction. A state's shares are of its weight inside VASP's PAW spheres, and another division would give other shares.", "zero_of_the_shifts": "The blank only adds HfO₂ to HfO₂, which should shift nothing, yet its vacuum step lies 0.26 ± 0.05 V from that of the stack with no layer, for an unknown cause. So the zero of these shifts is unsure by about that much, and those from the blank were mostly more negative than the measured ones. This layer's mean shift is negative from the blank and positive from the stack with no layer, so the calculation doesn't show which way it moves a threshold.", "threshold_shift_of_all_cells_V": {"mean": -0.202, "standard_error": 0.063, "cells": 128, "mean_from_the_stack_with_no_layer": 0.063}, "r2SCAN": {"vacuum_step_hafnia_less_silica_eV": -0.926, "slab_gap_eV": 3.895, "highest_filled_state_shares": {"Si": 0.0, "O": 0.87, "Hf": 0.01, "Zr": 0.01, "Gd": 0.12}, "lowest_empty_state_shares": {"Si": 0.02, "O": 0.13, "Hf": 0.15, "Zr": 0.71, "Gd": 0.01}, "threshold_shift_V": -0.547, "largest_force_left_eV_per_angstrom": 0.203, "dopants": {"Gd": {"effective_coordination_number": 4.75, "oxygen_bond_angstrom": 2.262, "share_of_its_oxygens_on_Si": 0.35, "share_of_its_oxygens_on_Hf": 0.55}, "Zr": {"effective_coordination_number": 4.7, "oxygen_bond_angstrom": 2.043, "share_of_its_oxygens_on_Si": 0.41, "share_of_its_oxygens_on_Hf": 0.47}}, "Si_O_Si_bridges": 42, "oxygens_on_one_Si": 12, "O_O_bonds": 0}, "structure_from_the_learned_potentials": {"cell_angstrom": [10.5, 10.5, 29.0], "elements": "Si Si O O O O O Si O O Si O O O Si O O O Si O O Si Si O O O O Si O O O O Si O Si O Si O Si O O O O O Si O Si Si Si O O Si Si O O O O O O Si O O O O O Si O Si Si O Si O O O O Hf O Hf Hf Hf O O O O O O Hf Hf Hf O O O Hf Hf Hf O O O O O Hf O O O O Hf Hf O O Hf O Hf O O O Hf Hf O O O Hf Hf O O Hf O Hf Hf O Hf O Hf O O O O O O O O O O O O Zr O O O Gd O Gd O Zr Gd O Gd O O Zr O O O O O Zr O", "tags": "0001110101000000110010010001101100011110110111111000000001011011000101102221221221121121121221121121222211112222121212121211112221221111111122221111111111111111111111", "positions_angstrom": [[7.484, 8.54, 6.052], [7.099, 0.85, 6.041], [1.597, 6.34, 5.71], [8.555, 1.922, 13.544], [5.046, 6.775, 10.41], [0.948, 0.541, 10.755], [4.735, 9.194, 8.719], [1.385, 7.936, 10.976], [6.748, 2.186, 5.174], [10.041, 2.689, 11.43], [2.865, 2.581, 6.177], [6.34, 3.605, 7.285], [8.898, 7.745, 6.099], [1.711, 3.65, 5.74], [1.023, 4.974, 6.352], [5.766, 0.5, 6.941], [3.099, 5.655, 11.886], [7.68, 5.212, 12.041], [5.43, 6.338, 5.816], [4.28, 2.982, 5.537], [7.45, 2.732, 11.199], [6.027, 9.98, 8.191], [9.657, 0.68, 7.871], [9.865, 4.528, 9.562], [5.428, 6.012, 7.431], [2.886, 7.628, 7.667], [1.308, 4.886, 7.954], [4.235, 5.412, 10.812], [1.038, 6.473, 10.365], [9.919, 5.189, 6.16], [6.602, 10.22, 9.676], [9.641, 6.728, 12.848], [6.574, 5.019, 8.068], [10.076, 2.051, 8.665], [5.82, 3.424, 5.744], [1.606, 3.187, 9.94], [8.625, 1.906, 11.939], [6.043, 0.973, 12.841], [0.343, 7.493, 13.596], [6.456, 7.503, 5.386], [5.232, 4.297, 11.545], [8.883, 6.713, 10.273], [7.07, 8.876, 7.6], [1.587, 7.874, 12.61], [6.788, 4.203, 11.134], [6.736, 4.681, 9.595], [8.389, 6.656, 11.81], [4.931, 10.372, 13.236], [10.094, 10.225, 10.53], [3.097, 2.569, 7.777], [2.08, 8.963, 5.581], [1.762, 10.338, 6.411], [2.645, 7.499, 6.062], [8.332, 1.097, 7.061], [2.472, 10.2, 7.855], [7.482, 9.965, 5.241], [10.321, 6.966, 8.11], [2.555, 8.636, 10.082], [4.007, 6.961, 5.373], [10.193, 6.131, 9.536], [4.353, 9.85, 19.092], [2.395, 1.121, 5.656], [9.535, 10.066, 9.006], [3.663, 4.709, 9.402], [0.201, 0.15, 6.741], [9.241, 6.435, 6.989], [7.943, 5.784, 7.681], [10.479, 3.066, 9.868], [3.154, 8.936, 8.589], [10.457, 8.716, 10.956], [2.476, 3.86, 8.732], [5.884, 4.93, 5.088], [5.531, 4.291, 21.895], [5.534, 7.792, 21.889], [8.059, 0.798, 22.09], [0.038, 7.919, 19.879], [8.056, 7.796, 22.086], [4.275, 0.791, 23.473], [5.615, 0.791, 19.797], [9.525, 4.294, 23.485], [2.805, 7.788, 22.08], [1.725, 0.865, 18.445], [4.194, 6.085, 20.18], [0.284, 0.804, 21.891], [3.713, 7.684, 18.23], [1.387, 6.058, 20.331], [4.276, 4.289, 23.478], [7.973, 2.534, 18.063], [2.506, 9.425, 18.161], [5.565, 2.543, 23.852], [9.367, 2.458, 19.811], [0.28, 4.292, 21.902], [9.525, 7.794, 23.474], [7.829, 6.04, 18.41], [10.382, 4.297, 19.751], [3.125, 2.537, 23.907], [1.206, 7.402, 18.141], [1.337, 2.643, 20.268], [0.316, 9.546, 23.836], [6.533, 0.887, 18.022], [1.693, 9.542, 22.368], [0.283, 7.79, 21.891], [2.809, 0.794, 22.082], [3.126, 9.539, 23.894], [9.362, 6.249, 19.756], [0.023, 0.834, 19.635], [5.347, 4.3, 19.803], [8.925, 7.008, 16.975], [8.375, 6.049, 23.906], [9.528, 0.795, 23.476], [5.536, 0.802, 21.893], [1.689, 2.542, 22.381], [9.58, 1.275, 17.573], [5.564, 9.542, 23.84], [3.477, 10.165, 16.545], [6.941, 6.044, 22.378], [2.573, 2.737, 18.604], [8.056, 4.295, 22.098], [4.809, 9.188, 12.15], [3.126, 6.044, 23.904], [5.316, 7.864, 19.709], [6.944, 9.546, 22.377], [1.606, 9.334, 20.132], [7.973, 10.408, 15.656], [6.929, 1.325, 14.648], [6.734, 2.619, 20.133], [4.274, 7.789, 23.468], [1.688, 6.039, 22.38], [8.378, 9.545, 23.904], [2.715, 6.015, 18.822], [0.315, 6.046, 23.852], [6.941, 2.545, 22.383], [3.912, 4.449, 18.299], [10.279, 8.641, 14.617], [6.542, 9.505, 20.317], [1.34, 4.409, 18.351], [6.695, 6.051, 20.184], [6.466, 7.699, 18.067], [0.99, 6.449, 14.735], [5.018, 1.929, 15.197], [8.377, 2.544, 23.912], [5.564, 6.043, 23.845], [0.317, 2.541, 23.855], [2.805, 4.29, 22.096], [3.08, 1.319, 15.262], [4.228, 2.382, 19.695], [9.014, 4.334, 18.176], [9.535, 9.582, 19.659], [5.805, 9.604, 16.826], [3.386, 0.432, 13.354], [2.777, 5.064, 13.881], [5.543, 9.902, 14.704], [5.946, 8.542, 10.764], [1.505, 1.51, 12.588], [6.505, 4.423, 18.119], [5.111, 3.775, 16.371], [7.381, 7.89, 11.945], [0.581, 9.417, 16.962], [9.97, 0.185, 15.866], [3.008, 2.701, 16.67], [8.892, 0.381, 11.433], [2.456, 2.95, 13.851], [4.382, 5.226, 15.154], [7.337, 2.745, 16.148], [0.146, 7.488, 16.363], [0.925, 0.918, 14.721]]}, "structure_after_r2SCAN": {"cell_angstrom": [10.5, 10.5, 29.0], "elements": "Si Si O O O O O Si O O Si O O O Si O O O Si O O Si Si O O O O Si O O O O Si O Si O Si O Si O O O O O Si O Si Si Si O O Si Si O O O O O O Si O O O O O Si O Si Si O Si O O O O Hf O Hf Hf Hf O O O O O O Hf Hf Hf O O O Hf Hf Hf O O O O O Hf O O O O Hf Hf O O Hf O Hf O O O Hf Hf O O O Hf Hf O O Hf O Hf Hf O Hf O Hf O O O O O O O O O O O O Zr O O O Gd O Gd O Zr Gd O Gd O O Zr O O O O O Zr O", "tags": "0001110101000000110010010001101100011110110111111000000001011011000101102221221221121121121221121121222211112222121212121211112221221111111122221111111111111111111111", "positions_angstrom": [[7.484, 8.54, 6.052], [7.099, 0.85, 6.041], [1.597, 6.34, 5.71], [8.579, 2.089, 13.582], [5.094, 6.872, 10.345], [0.928, 0.648, 10.75], [4.735, 9.194, 8.719], [1.38, 7.957, 11.001], [6.748, 2.186, 5.174], [9.998, 2.807, 11.384], [2.865, 2.581, 6.177], [6.34, 3.605, 7.285], [8.898, 7.745, 6.099], [1.711, 3.65, 5.74], [1.023, 4.974, 6.352], [5.766, 0.5, 6.941], [3.074, 5.938, 11.741], [7.626, 5.316, 12.059], [5.43, 6.338, 5.816], [4.28, 2.982, 5.537], [7.444, 2.842, 11.245], [6.027, 9.98, 8.191], [9.657, 0.68, 7.871], [9.823, 4.58, 9.501], [5.428, 6.012, 7.431], [2.886, 7.628, 7.667], [1.308, 4.886, 7.954], [4.238, 5.539, 10.755], [0.96, 6.514, 10.392], [9.919, 5.189, 6.16], [6.585, 10.279, 9.671], [9.561, 6.882, 12.871], [6.574, 5.019, 8.068], [10.076, 2.051, 8.665], [5.82, 3.424, 5.744], [1.578, 3.244, 9.943], [8.627, 2.006, 11.964], [5.952, 1.377, 12.798], [0.166, 7.829, 13.577], [6.456, 7.503, 5.386], [5.189, 4.424, 11.544], [8.828, 6.786, 10.289], [7.07, 8.876, 7.6], [1.537, 7.891, 12.65], [6.751, 4.294, 11.15], [6.724, 4.7, 9.595], [8.321, 6.768, 11.828], [4.843, 10.759, 13.198], [10.095, 10.305, 10.572], [3.097, 2.569, 7.777], [2.08, 8.963, 5.581], [1.762, 10.338, 6.411], [2.645, 7.499, 6.062], [8.332, 1.097, 7.061], [2.472, 10.2, 7.855], [7.482, 9.965, 5.241], [10.321, 6.966, 8.11], [2.545, 8.642, 10.081], [4.007, 6.961, 5.373], [10.127, 6.187, 9.552], [4.073, 10.707, 18.948], [2.395, 1.121, 5.656], [9.54, 10.098, 9.041], [3.671, 4.73, 9.391], [0.201, 0.15, 6.741], [9.241, 6.435, 6.989], [7.943, 5.784, 7.681], [10.432, 3.125, 9.816], [3.154, 8.936, 8.589], [10.472, 8.797, 11.015], [2.484, 3.885, 8.72], [5.884, 4.93, 5.088], [5.184, 5.13, 21.757], [5.186, 8.631, 21.75], [7.711, 1.637, 21.951], [-0.266, 8.737, 19.736], [7.708, 8.635, 21.948], [3.927, 1.63, 23.334], [5.334, 1.651, 19.68], [9.177, 5.133, 23.346], [2.457, 8.628, 21.941], [1.467, 1.674, 18.325], [3.885, 6.879, 20.052], [-0.063, 1.644, 21.753], [3.414, 8.519, 18.181], [1.079, 6.894, 20.19], [3.929, 5.129, 23.34], [7.806, 3.333, 17.816], [2.222, 10.254, 18.024], [5.217, 3.383, 23.714], [9.092, 3.229, 19.599], [-0.067, 5.131, 21.763], [9.177, 8.634, 23.335], [7.542, 6.837, 18.319], [10.099, 5.102, 19.611], [2.778, 3.376, 23.769], [0.92, 8.29, 18.029], [1.047, 3.475, 20.124], [-0.031, 10.385, 23.697], [6.3, 1.815, 17.938], [1.346, 10.381, 22.23], [-0.065, 8.63, 21.752], [2.461, 1.634, 21.944], [2.778, 10.379, 23.755], [9.065, 7.064, 19.649], [-0.211, 1.626, 19.526], [5.059, 5.101, 19.666], [8.618, 7.872, 16.944], [8.028, 6.889, 23.768], [9.181, 1.635, 23.338], [5.188, 1.641, 21.755], [1.342, 3.381, 22.243], [9.436, 2.186, 17.283], [5.217, 10.382, 23.702], [3.221, 10.851, 16.421], [6.593, 6.883, 22.24], [2.29, 3.563, 18.436], [7.709, 5.134, 21.96], [4.764, 9.526, 12.149], [2.779, 6.884, 23.766], [4.995, 8.68, 19.616], [6.596, 10.385, 22.238], [1.26, 10.206, 20.027], [7.736, 11.075, 15.724], [6.73, 1.867, 14.598], [6.388, 3.464, 20.104], [3.926, 8.628, 23.33], [1.341, 6.878, 22.242], [8.03, 10.384, 23.766], [2.427, 6.836, 18.703], [-0.032, 6.886, 23.714], [6.593, 3.385, 22.245], [3.621, 5.266, 18.151], [10.073, 9.138, 14.316], [6.219, 10.338, 20.186], [1.059, 5.226, 18.226], [6.38, 6.85, 20.063], [6.157, 8.46, 18.011], [0.744, 6.996, 14.899], [4.883, 2.436, 15.194], [8.03, 3.383, 23.774], [5.217, 6.882, 23.706], [-0.031, 3.38, 23.717], [2.458, 5.13, 21.957], [2.872, 1.974, 15.128], [3.932, 3.202, 19.517], [8.753, 5.159, 18.045], [9.265, 10.412, 19.426], [5.587, 10.34, 16.823], [3.335, 0.892, 13.275], [2.55, 5.696, 13.802], [5.414, 10.349, 14.669], [5.862, 8.685, 10.814], [1.656, 2.007, 12.308], [6.262, 5.175, 17.994], [4.924, 4.444, 16.249], [7.301, 7.998, 11.959], [0.327, 10.274, 16.666], [9.737, 1.091, 15.608], [2.797, 3.392, 16.533], [8.873, 0.485, 11.447], [2.468, 3.522, 13.695], [4.218, 5.905, 14.994], [7.208, 3.472, 15.892], [-0.172, 8.321, 16.253], [0.85, 1.56, 14.462]]}, "run_times": ["melt and quench of 2 cells with the learned potential PET-MAD, 64 runs (166 atoms): 2,068 to 4,930 s each on 4 vCPUs (AMD EPYC, Intel Xeon).", "r²SCAN relaxation in VASP, 128 runs (166 atoms): 1,004 to 11,550 s each on 16 vCPUs (AMD EPYC, Intel Xeon).", "HSE06 single point in VASP, 4 runs (166 atoms): 1,607 to 2,056 s each on 16 vCPUs (AMD EPYC, Intel Xeon)."]}